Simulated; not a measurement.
{"formula": "Rb4CdNp3O12", "space_group": "Im-3m", "property": "magnetic ground state among collinear orders", "method": {"name": "r²SCAN", "program": "dft", "known_error": "On compounds of Ce, Yb and the actinides in our tests, it told rightly whether a magnet has a net moment or is an antiferromagnet in 29 of 41, and gave moments to 30 of 43 that have no magnetic order."}, "notes": ["The moments are spins alone, and a site's is that within a sphere whose radius is about 0.4 of its atom's shortest bond.", "A label such as O2 counts that element's sites, in the structure's order.", "The values with spin–orbit coupling rest on a further run, with no atom moved and the spins started along c. All the others leave it out. A small change in an actinide's spin doesn't show that the coupling matters little.", "A partly filled 5f shell has several states in r²SCAN, and a calculation can end in one that is up to 0.1 eV per atom above the lowest, with another gap and another ranking of the magnetic orders.", "The moments on neptunium are the spins alone, without the orbital moment, which opposes the spin and is usually as large or larger. The real moments on neptunium, and their order, may be quite different, or they may vanish.", "r²SCAN puts the filled 5f levels of neptunium too high and the empty ones too low, so the real gap may be much wider than r²SCAN's, as it was by 1.5 to 2 eV in our tests of three dioxides.", "With spin–orbit coupling a gap in r²SCAN is usually too narrow, so it needn't be nearer the real one than the gap without."], "caution": "Some of these results are doubtful; see the notes after them.", "values": {"magnetic_order": "antiferromagnetic", "kind_of_order_is_decided_in_this_method": true, "net_moment_μB_per_formula_unit": 0.0, "site_moments_μB": {"Np": [0.97, -0.97], "O2": [0.04, -0.04]}, "with_spin_orbit": {"sizes_of_spin_moments_μB": {"Np": 0.9}}, "without_it_on_the_same_k_points": {"sizes_of_spin_moments_μB": {"Np": 0.97}}, "list_of_orders": [{"order": "the ground state's order (spins opposed in all of the Np–Np pairs at 4.29 Å)", "energy_meV_per_magnetic_atom": -14.8}, {"order": "spins opposed in 2/3 of the Np–Np pairs at 4.29 Å", "energy_meV_per_magnetic_atom": -10.9}, {"order": "spins opposed in 1/3 of the Np–Np pairs at 4.29 Å", "energy_meV_per_magnetic_atom": -5.9}, {"order": "parallel spins", "energy_meV_per_magnetic_atom": 0}]}, "structure": {"cell": {"a": 8.583}, "sites": [["Rb", "8c", 0.25, 0.25, 0.25], ["Cd", "2a", 0, 0, 0], ["Np", "6b", 0, 0.5, 0.5], ["O", "12d", 0.25, 0, 0.5], ["O", "12e", 0.2744, 0, 0]], "relaxed_in": "r²SCAN", "starting_structure": "a calculated one from the Alexandria database"}, "ground_state": {"method": "r²SCAN", "program": "dft", "energy_above_hull_meV_per_atom": 0}, "notes_on_the_results": {"notes": ["By their coarse meshes of k-points, the list's energies can be several meV off.", "Spins are opposed in all of the Np–Np pairs at 4.29 Å and in none at 6.07 Å. The spins form alternating (111) layers, 2.5 Å apart. The pairs that O bridges at over 140° are Np–O–Np at 4.29 Å (180°), all opposed.", "This is the lowest state found from five collinear starts. The list's distances and energies, per Np, are from rougher runs with fewer k-points, on the structure relaxed from parallel spins. With the full k-points, and relaxed only where that promised a gain, this state lies 15.0 meV per Np below parallel spins. Relaxing this order promised next to no gain, so its structure is the one to which the parallel start relaxed. The list leaves out the state without moments, which lies at +654.", "The ground state's band edges weren't searched for again with spin–orbit coupling, so its gap with that may be too wide."]}}